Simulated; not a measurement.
{"pair": "He–Be", "atomic_numbers": [2, 4], "series": ["Short-range repulsion between He and another atom", "Short-range repulsion between Be and another atom"], "about": "The energy of two neutral atoms as they're pushed together, over that of the separate atoms in the same method. It sets how an ion scatters and slows in plasma etching, sputtering and implantation. Each value is that of the lowest electronic state found with the nuclei at rest. A real collision can be too fast to stay in that state, and can eject electrons, and in a solid the neighbours change the last few eV.", "method": "All-electron calculations in PySCF, spin-unrestricted, with scalar relativity (spin-free X2C), Gaussian nuclei, density fitting and no spin–orbit coupling. The basis is Dyall's uncontracted all-electron triple-zeta one, to which we added even-tempered diffuse functions, and d and f functions in its gaps. It has no counterpoise correction. Of the functionals, r²SCAN is the main one, and only ωB97M-V has a term for dispersion.", "search": "At each distance r²SCAN searched the spins and the numbers of filled σ, π, δ and φ orbitals, in the like double-zeta basis, with real orbitals and the symmetry C2v. It moved one electron at a time, tried the neighbouring distances' configurations and orbitals, and tried opposite spins on the two atoms. The other methods ranked up to twelve of its configurations within 2 eV of its lowest, in that basis. Its own lowest few and each of theirs were then run in the triple-zeta basis, where each method gives its lowest. They all start from r²SCAN's orbitals, so they can miss a state that it puts higher or lacks, as where Hartree–Fock would part the two spins further, or slide into another of the same symmetry. No solution's stability was tested, so one may be a saddle point, and too high. For each free atom, up to eight within 2 eV were run in every method. A d-block atom was also run from every high-spin filling of its s and d orbitals, and of their hybrids. Under about 100 eV, Hartree–Fock then made a like search of its own for the pair, and gives the lower of its two results. MP2 and CCSD(T) weren't run on that search's states.", "correlated_methods": "CCSD(T) is unrestricted MP2 in the triple-zeta basis, plus the difference between CCSD(T) and MP2 in the double-zeta one, without its highest empty orbitals. For the pair it's the lowest over the configurations that are lowest in r²SCAN, ωB97M-V or MP2. A run with an amplitude over 0.6 has broken down, and isn't counted, for the pair or for an atom. CCSD(T) also needs the same Hartree–Fock determinant in both bases. So under 100 eV it isn't given where a jump in the difference between their MP2 correlation energies suggests otherwise, as at about 0.2% of points. MP2 and CCSD(T) correlate all 6 electrons.", "formulas": "ZBL, Kr–C and Molière aren't calculations of this pair. They're the general screened Coulomb formulas that simulators of sputtering and implantation use, with the last two on Firsov's screening length, as in SDTrimSP's manual (Mutzke et al., report IPP 2019-02).", "numerical_checks": "A sample of 89 pairs was searched again, about twice as widely. Atoms with open d shells are the hardest to search, and there is one such atom in 39 of those pairs, and two in 14. Of the sample's 1845 distances, the second search was over 0.05 eV lower at 5 (at worst by 0.08 eV, for Mg–La at 2.2 Å, or 4% of its energy of 2.11 eV), and the first at 4 (at worst by 0.12 eV, for Br–Zr at 2 Å, or 7.1% of its energy of -1.67 eV). At 24 test geometries of 12 pairs, a much finer grid, exact integrals on the same density, and dropping fewer nearly dependent functions each moved r²SCAN's repulsion by at most 0.004 eV, and at most 0.7%.", "lab_check": "This sort of pair hasn't been checked against measurements, which we have only for pairs of noble gases. Pairs of noble gases missed our check against 26 curves of 14 pairs, which were fitted to the scattering of fast beams between 1954 and 1974, and mostly come from one review (Leonas, Sov. Phys. Usp. 15, 266 (1973)). At the middles of those curves, from 0.4 to 78 eV, r²SCAN's closest approach is off by a mean 5.4% (the mark was 5%, the signed mean is +3.7% and the worst 13%), CCSD(T)'s by 5.4% and the ZBL formula's by 9.7%. In its changes between pairs, of a mean 0.61 Å, r²SCAN is off by 21% (the mark was a third), with the right sign in 219 of the 222 over 0.1 Å.", "free_atoms_in_r²SCAN": {"He": {"spin": 0, "highest_filled_level_eV": -16.54}, "Be": {"spin": 0, "highest_filled_level_eV": -5.75}}, "energies_eV": [{"distance_Å": 0.05, "r²SCAN": 1801.6, "LDA": 1803.3, "PBE0": 1801.7, "ωB97M-V": 1801.3, "Hartree–Fock": 1802.0, "MP2": 1801.7, "CCSD(T)": 1801.8, "ZBL": 1724.6, "Kr–C": 1832.6, "Molière": 1751.7}, {"distance_Å": 0.07, "r²SCAN": 1173.5, "LDA": 1174.8, "PBE0": 1173.6, "ωB97M-V": 1173.2, "Hartree–Fock": 1173.9, "MP2": 1173.6, "CCSD(T)": 1173.6, "ZBL": 1113.1, "Kr–C": 1202.5, "Molière": 1144.6}, {"distance_Å": 0.1, "r²SCAN": 724.2, "LDA": 724.9, "PBE0": 724.3, "ωB97M-V": 724.0, "Hartree–Fock": 724.7, "MP2": 724.3, "CCSD(T)": 724.4, "ZBL": 676.9, "Kr–C": 746.0, "Molière": 709.5}, {"distance_Å": 0.125, "r²SCAN": 527.8, "LDA": 528.0, "PBE0": 527.9, "ωB97M-V": 527.4, "Hartree–Fock": 528.4, "MP2": 528.0, "CCSD(T)": 527.8, "ZBL": 485.6, "Kr–C": 542.6, "Molière": 516.7}, {"distance_Å": 0.15, "r²SCAN": 404.1, "LDA": 403.6, "PBE0": 404.0, "ωB97M-V": 403.5, "Hartree–Fock": 405.2, "MP2": 404.2, "CCSD(T)": 404.0, "ZBL": 365.0, "Kr–C": 413.0, "Molière": 393.9}, {"distance_Å": 0.2, "r²SCAN": 260.4, "LDA": 259.6, "PBE0": 260.4, "ωB97M-V": 260.1, "Hartree–Fock": 262.0, "MP2": 260.9, "CCSD(T)": 260.7, "ZBL": 225.7, "Kr–C": 261.5, "Molière": 250.1}, {"distance_Å": 0.25, "r²SCAN": 181.3, "LDA": 180.3, "PBE0": 181.4, "ωB97M-V": 181.2, "Hartree–Fock": 183.0, "MP2": 182.0, "CCSD(T)": 181.8, "ZBL": 150.8, "Kr–C": 179.1, "Molière": 171.6}, {"distance_Å": 0.3, "r²SCAN": 131.5, "LDA": 130.5, "PBE0": 131.6, "ωB97M-V": 131.4, "Hartree–Fock": 133.1, "MP2": 132.2, "CCSD(T)": 132.1, "ZBL": 106.0, "Kr–C": 129.1, "Molière": 123.9}, {"distance_Å": 0.35, "r²SCAN": 97.57, "LDA": 96.61, "PBE0": 97.52, "ωB97M-V": 97.4, "Hartree–Fock": 98.81, "MP2": 98.02, "CCSD(T)": 97.93, "ZBL": 77.19, "Kr–C": 96.56, "Molière": 93.02}, {"distance_Å": 0.4, "r²SCAN": 73.27, "LDA": 72.4, "PBE0": 73.16, "ωB97M-V": 73.06, "Hartree–Fock": 74.21, "MP2": 73.54, "CCSD(T)": 73.46, "ZBL": 57.77, "Kr–C": 74.24, "Molière": 71.91}, {"distance_Å": 0.45, "r²SCAN": 55.46, "LDA": 54.7, "PBE0": 55.33, "ωB97M-V": 55.26, "Hartree–Fock": 56.03, "MP2": 55.6, "CCSD(T)": 55.52, "ZBL": 44.18, "Kr–C": 58.31, "Molière": 56.94}, {"distance_Å": 0.5, "r²SCAN": 42.26, "LDA": 41.6, "PBE0": 42.12, "ωB97M-V": 42.07, "Hartree–Fock": 42.54, "MP2": 42.31, "CCSD(T)": 42.23, "ZBL": 34.4, "Kr–C": 46.58, "Molière": 45.96}, {"distance_Å": 0.6, "r²SCAN": 24.96, "LDA": 24.5, "PBE0": 24.89, "ωB97M-V": 24.88, "Hartree–Fock": 24.91, "MP2": 24.97, "CCSD(T)": 24.88, "ZBL": 21.77, "Kr–C": 30.92, "Molière": 31.36}, {"distance_Å": 0.7, "r²SCAN": 15.12, "LDA": 14.82, "PBE0": 15.15, "ωB97M-V": 15.17, "Hartree–Fock": 14.96, "MP2": 15.18, "CCSD(T)": 15.09, "ZBL": 14.42, "Kr–C": 21.35, "Molière": 22.4}, {"distance_Å": 0.8, "r²SCAN": 9.528, "LDA": 9.283, "PBE0": 9.578, "ωB97M-V": 9.623, "Hartree–Fock": 9.297, "MP2": 9.596, "CCSD(T)": 9.495, "ZBL": 9.893, "Kr–C": 15.2, "Molière": 16.54}, {"distance_Å": 0.9, "r²SCAN": 6.34, "LDA": 6.085, "PBE0": 6.355, "ωB97M-V": 6.415, "Hartree–Fock": 6.081, "MP2": 6.375, "CCSD(T)": 6.272, "ZBL": 6.981, "Kr–C": 11.08, "Molière": 12.51}, {"distance_Å": 1.0, "r²SCAN": 4.496, "LDA": 4.21, "PBE0": 4.461, "ωB97M-V": 4.528, "Hartree–Fock": 4.263, "MP2": 4.492, "CCSD(T)": 4.391, "ZBL": 5.04, "Kr–C": 8.236, "Molière": 9.63}, {"distance_Å": 1.1, "r²SCAN": 3.34, "LDA": 3.08, "PBE0": 3.316, "ωB97M-V": 3.383, "Hartree–Fock": 3.245, "MP2": 3.364, "CCSD(T)": 3.267, "ZBL": 3.707, "Kr–C": 6.226, "Molière": 7.519}, {"distance_Å": 1.2, "r²SCAN": 2.608, "LDA": 2.363, "PBE0": 2.588, "ωB97M-V": 2.65, "Hartree–Fock": 2.681, "MP2": 2.654, "CCSD(T)": 2.565, "ZBL": 2.769, "Kr–C": 4.775, "Molière": 5.934}, {"distance_Å": 1.3, "r²SCAN": 2.112, "LDA": 1.875, "PBE0": 2.09, "ωB97M-V": 2.142, "Hartree–Fock": 2.295, "MP2": 2.172, "CCSD(T)": 2.092, "ZBL": 2.095, "Kr–C": 3.707, "Molière": 4.723}, {"distance_Å": 1.4, "r²SCAN": 1.748, "LDA": 1.514, "PBE0": 1.718, "ωB97M-V": 1.76, "Hartree–Fock": 1.931, "MP2": 1.813, "CCSD(T)": 1.743, "ZBL": 1.604, "Kr–C": 2.91, "Molière": 3.786}, {"distance_Å": 1.5, "r²SCAN": 1.46, "LDA": 1.229, "PBE0": 1.42, "ωB97M-V": 1.452, "Hartree–Fock": 1.635, "MP2": 1.522, "CCSD(T)": 1.462, "ZBL": 1.239, "Kr–C": 2.307, "Molière": 3.052}, {"distance_Å": 1.6, "r²SCAN": 1.222, "LDA": 0.994, "PBE0": 1.171, "ωB97M-V": 1.194, "Hartree–Fock": 1.381, "MP2": 1.272, "CCSD(T)": 1.223, "ZBL": 0.966, "Kr–C": 1.844, "Molière": 2.473}, {"distance_Å": 1.8, "r²SCAN": 0.841, "LDA": 0.633, "PBE0": 0.779, "ωB97M-V": 0.789, "Hartree–Fock": 0.962, "MP2": 0.866, "CCSD(T)": 0.833, "ZBL": 0.601, "Kr–C": 1.203, "Molière": 1.643}, {"distance_Å": 2.0, "r²SCAN": 0.56, "LDA": 0.383, "PBE0": 0.5, "ωB97M-V": 0.504, "Hartree–Fock": 0.645, "MP2": 0.565, "CCSD(T)": 0.543, "ZBL": 0.384, "Kr–C": 0.803, "Molière": 1.105}, {"distance_Å": 2.2, "r²SCAN": 0.363, "LDA": 0.219, "PBE0": 0.309, "ωB97M-V": 0.312, "Hartree–Fock": 0.419, "MP2": 0.355, "CCSD(T)": 0.34, "ZBL": 0.251, "Kr–C": 0.546, "Molière": 0.751}, {"distance_Å": 2.4, "r²SCAN": 0.23, "LDA": 0.116, "PBE0": 0.184, "ωB97M-V": 0.188, "Hartree–Fock": 0.266, "MP2": 0.216, "CCSD(T)": 0.206, "ZBL": 0.167, "Kr–C": 0.377, "Molière": 0.515}, {"distance_Å": 2.6, "r²SCAN": 0.143, "LDA": 0.055, "PBE0": 0.106, "ωB97M-V": 0.11, "Hartree–Fock": 0.165, "MP2": 0.128, "CCSD(T)": 0.12, "ZBL": 0.114, "Kr–C": 0.263, "Molière": 0.356}, {"distance_Å": 2.8, "r²SCAN": 0.089, "LDA": 0.021, "PBE0": 0.059, "ωB97M-V": 0.062, "Hartree–Fock": 0.102, "MP2": 0.074, "CCSD(T)": 0.068, "ZBL": 0.079, "Kr–C": 0.185, "Molière": 0.247}, {"distance_Å": 3.0, "r²SCAN": 0.056, "LDA": 0.003, "PBE0": 0.031, "ωB97M-V": 0.033, "Hartree–Fock": 0.062, "MP2": 0.041, "CCSD(T)": 0.037, "ZBL": 0.055, "Kr–C": 0.131, "Molière": 0.172}], "closest_approach": {"about": "The turning point of a head-on collision with that energy in the centre-of-mass frame, by interpolating each method's energies.", "values": [{"energy_eV": 1, "distance_Å": {"r²SCAN": 1.709, "LDA": 1.597, "PBE0": 1.679, "ωB97M-V": 1.687, "Hartree–Fock": 1.779, "MP2": 1.727, "CCSD(T)": 1.707, "ZBL": 1.586, "Kr–C": 1.89, "Molière": 2.051}, "formulas'_errors_in_%_of_r²SCAN's_distance": {"ZBL": -7.2, "Kr–C": 10.6, "Molière": 20.1}, "of_the_methods_but_Hartree–Fock": {"spread_in_%_of_r²SCAN's_distance": 7.6, "against_ZBL": "all stop the atoms farther apart"}}, {"energy_eV": 3, "distance_Å": {"r²SCAN": 1.141, "LDA": 1.109, "PBE0": 1.138, "ωB97M-V": 1.147, "Hartree–Fock": 1.138, "MP2": 1.146, "CCSD(T)": 1.133, "ZBL": 1.172, "Kr–C": 1.387, "Molière": 1.508}, "formulas'_errors_in_%_of_r²SCAN's_distance": {"ZBL": 2.7, "Kr–C": 21.5, "Molière": 32.1}, "of_the_methods_but_Hartree–Fock": {"spread_in_%_of_r²SCAN's_distance": 3.3, "against_ZBL": "all stop the atoms closer together"}}, {"energy_eV": 10, "distance_Å": {"r²SCAN": 0.789, "LDA": 0.783, "PBE0": 0.79, "ωB97M-V": 0.791, "Hartree–Fock": 0.784, "MP2": 0.791, "CCSD(T)": 0.788, "ZBL": 0.797, "Kr–C": 0.934, "Molière": 0.985}, "formulas'_errors_in_%_of_r²SCAN's_distance": {"ZBL": 1.0, "Kr–C": 18.4, "Molière": 24.9}, "of_the_methods_but_Hartree–Fock": {"spread_in_%_of_r²SCAN's_distance": 1.0, "against_ZBL": "all stop the atoms closer together"}}, {"energy_eV": 30, "distance_Å": {"r²SCAN": 0.564, "LDA": 0.561, "PBE0": 0.564, "ωB97M-V": 0.564, "Hartree–Fock": 0.565, "MP2": 0.564, "CCSD(T)": 0.564, "ZBL": 0.529, "Kr–C": 0.608, "Molière": 0.613}, "formulas'_errors_in_%_of_r²SCAN's_distance": {"ZBL": -6.3, "Kr–C": 7.7, "Molière": 8.5}, "of_the_methods_but_Hartree–Fock": {"spread_in_%_of_r²SCAN's_distance": 0.6, "against_ZBL": "all stop the atoms farther apart"}}, {"energy_eV": 100, "distance_Å": {"r²SCAN": 0.3458, "LDA": 0.3441, "PBE0": 0.3457, "ωB97M-V": 0.3455, "Hartree–Fock": 0.3479, "MP2": 0.3466, "CCSD(T)": 0.3464, "ZBL": 0.3088, "Kr–C": 0.3437, "Molière": 0.3368}, "formulas'_errors_in_%_of_r²SCAN's_distance": {"ZBL": -10.7, "Kr–C": -0.6, "Molière": -2.6}, "of_the_methods_but_Hartree–Fock": {"spread_in_%_of_r²SCAN's_distance": 0.7, "against_ZBL": "all stop the atoms farther apart"}}, {"energy_eV": 300, "distance_Å": {"r²SCAN": 0.1826, "LDA": 0.1823, "PBE0": 0.1826, "ωB97M-V": 0.1825, "Hartree–Fock": 0.1832, "MP2": 0.1828, "CCSD(T)": 0.1827, "ZBL": 0.1692, "Kr–C": 0.1839, "Molière": 0.1787}, "formulas'_errors_in_%_of_r²SCAN's_distance": {"ZBL": -7.4, "Kr–C": 0.7, "Molière": -2.1}, "of_the_methods_but_Hartree–Fock": {"spread_in_%_of_r²SCAN's_distance": 0.2, "against_ZBL": "all stop the atoms farther apart"}}, {"energy_eV": 1000, "distance_Å": {"r²SCAN": 0.079, "LDA": 0.079, "PBE0": 0.079, "ωB97M-V": 0.079, "Hartree–Fock": 0.079, "MP2": 0.079, "CCSD(T)": 0.079, "ZBL": 0.0758, "Kr–C": 0.0806, "Molière": 0.0776}, "formulas'_errors_in_%_of_r²SCAN's_distance": {"ZBL": -4.1, "Kr–C": 2.1, "Molière": -1.7}, "of_the_methods_but_Hartree–Fock": {"spread_in_%_of_r²SCAN's_distance": 0.1, "against_ZBL": "all stop the atoms farther apart"}}]}, "momentum_transfer_cross_section": {"about": "The classical scattering integral of 1 − cos θ over the impact area, at that energy in the centre-of-mass frame, by our own quadrature. A calculated curve counts only where it's positive, so the pair's attraction is left out. The nuclear stopping is the energy that the moving atom loses to one at rest, integrated over the impact area, and so is that area times half its loss in a head-on collision. It's for the elements' mean masses, and leaves out electronic stopping.", "values": [{"energy_eV": 100, "area_Å²": {"r²SCAN": 0.545, "LDA": 0.539, "PBE0": 0.544, "ωB97M-V": 0.543, "Hartree–Fock": 0.549, "MP2": 0.546, "CCSD(T)": 0.545, "ZBL": 0.45, "Kr–C": 0.576, "Molière": 0.569}, "formulas'_errors_in_%_of_r²SCAN's_area": {"ZBL": -17.4, "Kr–C": 5.8, "Molière": 4.4}, "nuclear_stopping": {"He on Be": {"energy_in_the_laboratory_eV": 144, "eV_Å²": {"r²SCAN": 33.5, "ZBL": 27.7}}, "Be on He": {"energy_in_the_laboratory_eV": 325, "eV_Å²": {"r²SCAN": 75.4, "ZBL": 62.3}}}}, {"energy_eV": 300, "area_Å²": {"r²SCAN": 0.187, "LDA": 0.186, "PBE0": 0.187, "ωB97M-V": 0.187, "Hartree–Fock": 0.189, "MP2": 0.188, "CCSD(T)": 0.187, "ZBL": 0.153, "Kr–C": 0.186, "Molière": 0.178}, "formulas'_errors_in_%_of_r²SCAN's_area": {"ZBL": -18.0, "Kr–C": -0.3, "Molière": -4.6}, "nuclear_stopping": {"He on Be": {"energy_in_the_laboratory_eV": 433, "eV_Å²": {"r²SCAN": 34.5, "ZBL": 28.3}}, "Be on He": {"energy_in_the_laboratory_eV": 975, "eV_Å²": {"r²SCAN": 77.6, "ZBL": 63.6}}}}, {"energy_eV": 1000, "area_Å²": {"r²SCAN": 0.0422, "LDA": 0.0421, "PBE0": 0.0422, "ωB97M-V": 0.0421, "Hartree–Fock": 0.0423, "MP2": 0.0422, "CCSD(T)": 0.0422, "ZBL": 0.037, "Kr–C": 0.0432, "Molière": 0.0406}, "formulas'_errors_in_%_of_r²SCAN's_area": {"ZBL": -12.3, "Kr–C": 2.5, "Molière": -3.8}, "nuclear_stopping": {"He on Be": {"energy_in_the_laboratory_eV": 1444, "eV_Å²": {"r²SCAN": 25.9, "ZBL": 22.7}}, "Be on He": {"energy_in_the_laboratory_eV": 3252, "eV_Å²": {"r²SCAN": 58.4, "ZBL": 51.2}}}}]}, "electronic_states": {"about": "In r²SCAN. The screening is the energy as a share of the bare nuclei's repulsion. The spin is the excess of electrons with one spin over those with the other, or 2S. Where S² is well over S(S + 1), the determinant mixes several spin states, and its spin needn't be the true ground state's. Other methods' spins are given where their lowest configuration's differs. A dipole is positive if the second atom's end is. The next configuration's energy is over the lowest's, and is given only where one that was run lies within 1 eV. It has to differ in its numbers of σ, π, δ or φ electrons, or of doubly filled orbitals.", "values": [{"distance_Å": 0.05, "screening": 0.782, "electrons": "5 σ, 1 π", "spin": 2, "S²": 2.01, "highest_filled_level_eV": -6.77, "dipole_D": 0.01, "next_configuration_eV": 0.36, "starts_tried": 10}, {"distance_Å": 0.07, "screening": 0.713, "electrons": "5 σ, 1 π", "spin": 2, "S²": 2.01, "highest_filled_level_eV": -6.86, "dipole_D": 0.03, "next_configuration_eV": 0.73, "starts_tried": 11}, {"distance_Å": 0.1, "screening": 0.629, "electrons": "5 σ, 1 π", "spin": 2, "S²": 2.01, "highest_filled_level_eV": -6.95, "dipole_D": 0.13, "starts_tried": 10}, {"distance_Å": 0.125, "screening": 0.573, "electrons": "5 σ, 1 π", "spin": 2, "S²": 2.01, "highest_filled_level_eV": -6.93, "dipole_D": 0.38, "spin_in_other_methods": {"LDA": 0, "PBE0": 0, "ωB97M-V": 0, "MP2": 0, "CCSD(T)": 0}, "next_configuration_eV": 0.24, "starts_tried": 10}, {"distance_Å": 0.15, "screening": 0.526, "electrons": "6 σ", "spin": 0, "S²": 0.0, "highest_filled_level_eV": -7.57, "dipole_D": -0.49, "next_configuration_eV": 0.61, "starts_tried": 8}, {"distance_Å": 0.2, "screening": 0.452, "electrons": "6 σ", "spin": 0, "S²": 0.0, "highest_filled_level_eV": -7.64, "dipole_D": -0.85, "starts_tried": 7}, {"distance_Å": 0.25, "screening": 0.393, "electrons": "6 σ", "spin": 0, "S²": 0.0, "highest_filled_level_eV": -6.89, "dipole_D": -1.23, "starts_tried": 7}, {"distance_Å": 0.3, "screening": 0.343, "electrons": "6 σ", "spin": 0, "S²": 0.0, "highest_filled_level_eV": -6.28, "dipole_D": -1.59, "next_configuration_eV": 0.78, "starts_tried": 7}, {"distance_Å": 0.35, "screening": 0.296, "electrons": "6 σ", "spin": 0, "S²": 0.0, "highest_filled_level_eV": -5.83, "dipole_D": -1.92, "next_configuration_eV": 0.54, "starts_tried": 7}, {"distance_Å": 0.4, "screening": 0.254, "electrons": "6 σ", "spin": 0, "S²": 0.0, "highest_filled_level_eV": -5.5, "dipole_D": -2.23, "next_configuration_eV": 0.35, "starts_tried": 8}, {"distance_Å": 0.45, "screening": 0.217, "electrons": "6 σ", "spin": 0, "S²": 0.0, "highest_filled_level_eV": -5.25, "dipole_D": -2.51, "spin_in_other_methods": {"Hartree–Fock": 2}, "next_configuration_eV": 0.2, "starts_tried": 8}, {"distance_Å": 0.5, "screening": 0.183, "electrons": "6 σ", "spin": 0, "S²": 0.0, "highest_filled_level_eV": -5.06, "dipole_D": -2.77, "spin_in_other_methods": {"Hartree–Fock": 2}, "next_configuration_eV": 0.09, "starts_tried": 8}, {"distance_Å": 0.6, "screening": 0.13, "electrons": "5 σ, 1 π", "spin": 2, "S²": 2.0, "highest_filled_level_eV": -3.97, "dipole_D": -1.55, "spin_in_other_methods": {"LDA": 0, "PBE0": 0, "ωB97M-V": 0, "MP2": 0, "CCSD(T)": 0}, "next_configuration_eV": 0.06, "starts_tried": 10}, {"distance_Å": 0.7, "screening": 0.0919, "electrons": "5 σ, 1 π", "spin": 2, "S²": 2.0, "highest_filled_level_eV": -3.87, "dipole_D": -1.78, "spin_in_other_methods": {"LDA": 0, "PBE0": 0, "ωB97M-V": 0, "MP2": 0, "CCSD(T)": 0}, "next_configuration_eV": 0.12, "starts_tried": 10}, {"distance_Å": 0.8, "screening": 0.0662, "electrons": "5 σ, 1 π", "spin": 2, "S²": 2.0, "highest_filled_level_eV": -3.77, "dipole_D": -1.95, "spin_in_other_methods": {"LDA": 0, "PBE0": 0, "ωB97M-V": 0, "MP2": 0, "CCSD(T)": 0}, "next_configuration_eV": 0.12, "starts_tried": 10}, {"distance_Å": 0.9, "screening": 0.0495, "electrons": "5 σ, 1 π", "spin": 2, "S²": 2.0, "highest_filled_level_eV": -3.69, "dipole_D": -2.05, "spin_in_other_methods": {"LDA": 0, "PBE0": 0, "ωB97M-V": 0, "MP2": 0, "CCSD(T)": 0}, "next_configuration_eV": 0.07, "starts_tried": 10}, {"distance_Å": 1.0, "screening": 0.039, "electrons": "6 σ", "spin": 0, "S²": 0.0, "highest_filled_level_eV": -4.24, "dipole_D": -4.42, "spin_in_other_methods": {"Hartree–Fock": 2}, "next_configuration_eV": 0.04, "starts_tried": 9}, {"distance_Å": 1.1, "screening": 0.0319, "electrons": "6 σ", "spin": 0, "S²": 0.0, "highest_filled_level_eV": -4.25, "dipole_D": -4.4, "spin_in_other_methods": {"Hartree–Fock": 2}, "next_configuration_eV": 0.18, "starts_tried": 9}, {"distance_Å": 1.2, "screening": 0.0272, "electrons": "6 σ", "spin": 0, "S²": 0.0, "highest_filled_level_eV": -4.3, "dipole_D": -4.24, "spin_in_other_methods": {"Hartree–Fock": 2}, "next_configuration_eV": 0.35, "starts_tried": 9}, {"distance_Å": 1.3, "screening": 0.0238, "electrons": "6 σ", "spin": 0, "S²": 0.0, "highest_filled_level_eV": -4.39, "dipole_D": -3.97, "next_configuration_eV": 0.54, "starts_tried": 7}, {"distance_Å": 1.4, "screening": 0.0212, "electrons": "6 σ", "spin": 0, "S²": 0.0, "highest_filled_level_eV": -4.51, "dipole_D": -3.63, "next_configuration_eV": 0.74, "starts_tried": 7}, {"distance_Å": 1.5, "screening": 0.019, "electrons": "6 σ", "spin": 0, "S²": 0.0, "highest_filled_level_eV": -4.64, "dipole_D": -3.24, "next_configuration_eV": 0.93, "starts_tried": 7}, {"distance_Å": 1.6, "screening": 0.017, "electrons": "6 σ", "spin": 0, "S²": 0.0, "highest_filled_level_eV": -4.78, "dipole_D": -2.85, "starts_tried": 7}, {"distance_Å": 1.8, "screening": 0.0131, "electrons": "6 σ", "spin": 0, "S²": 0.0, "highest_filled_level_eV": -5.03, "dipole_D": -2.09, "starts_tried": 7}, {"distance_Å": 2.0, "screening": 0.00973, "electrons": "6 σ", "spin": 0, "S²": 0.0, "highest_filled_level_eV": -5.24, "dipole_D": -1.48, "starts_tried": 7}, {"distance_Å": 2.2, "screening": 0.00692, "electrons": "6 σ", "spin": 0, "S²": 0.0, "highest_filled_level_eV": -5.4, "dipole_D": -1.03, "starts_tried": 7}, {"distance_Å": 2.4, "screening": 0.00478, "electrons": "6 σ", "spin": 0, "S²": 0.0, "highest_filled_level_eV": -5.51, "dipole_D": -0.7, "starts_tried": 7}, {"distance_Å": 2.6, "screening": 0.00324, "electrons": "6 σ", "spin": 0, "S²": 0.0, "highest_filled_level_eV": -5.59, "dipole_D": -0.48, "starts_tried": 7}, {"distance_Å": 2.8, "screening": 0.00217, "electrons": "6 σ", "spin": 0, "S²": 0.0, "highest_filled_level_eV": -5.64, "dipole_D": -0.32, "starts_tried": 7}, {"distance_Å": 3.0, "screening": 0.00145, "electrons": "6 σ", "spin": 0, "S²": 0.0, "highest_filled_level_eV": -5.68, "dipole_D": -0.21, "starts_tried": 6}]}, "convergence_with_the_basis": [{"distance_Å": 0.05, "r²SCAN_eV": {"double_zeta": 1801.8, "triple_zeta": 1801.6, "quadruple_zeta": 1801.5}, "triple_over_quadruple_in_%": 0.0}, {"distance_Å": 0.2, "r²SCAN_eV": {"double_zeta": 260.6, "triple_zeta": 260.4, "quadruple_zeta": 260.3}, "triple_over_quadruple_in_%": 0.0}, {"distance_Å": 0.6, "r²SCAN_eV": {"double_zeta": 25.09, "triple_zeta": 24.96, "quadruple_zeta": 24.95}, "triple_over_quadruple_in_%": 0.0}, {"distance_Å": 1.1, "r²SCAN_eV": {"double_zeta": 3.383, "triple_zeta": 3.34, "quadruple_zeta": 3.336}, "triple_over_quadruple_in_%": 0.1}], "against_VASP": {"about": "How close VASP's PAW files can come. These are other runs than those above: r²SCAN without spin and with Fermi smearing of 0.3 eV, for the pair and its atoms, so that both codes treat spin and occupations alike. The values are free energies. VASP had its PBE-made files, a cubic box of 11 Å and the stated cutoff. Its error is against PySCF with all electrons, and includes those of its frozen cores, its overlapping spheres, its cutoff and its box, and that of PySCF's basis. The box's reached 3.5% in tests with Cs, at 3 eV. VASP's error is given as a percentage only where the all-electron repulsion is over 3 eV. A null is a run that didn't converge or finish, as VASP's may not where its spheres overlap far.", "values": [{"distance_Å": 0.2, "all_electrons_eV": 260.4, "VASP_eV": {"He and Be at 400 eV": 220.0, "He and Be_sv at 400 eV": 368.9, "He_GW and Be_sv_GW at 900 eV": 340.4}, "error_in_%": {"He and Be at 400 eV": -15.5, "He and Be_sv at 400 eV": 41.7, "He_GW and Be_sv_GW at 900 eV": 30.7}}, {"distance_Å": 0.25, "all_electrons_eV": 181.3, "VASP_eV": {"He and Be at 400 eV": 160.6, "He and Be_sv at 400 eV": 256.9, "He_GW and Be_sv_GW at 900 eV": 235.4}, "error_in_%": {"He and Be at 400 eV": -11.4, "He and Be_sv at 400 eV": 41.7, "He_GW and Be_sv_GW at 900 eV": 29.9}}, {"distance_Å": 0.3, "all_electrons_eV": 131.5, "VASP_eV": {"He and Be at 400 eV": 120.3, "He and Be_sv at 400 eV": 184.1, "He_GW and Be_sv_GW at 900 eV": 168.9}, "error_in_%": {"He and Be at 400 eV": -8.6, "He and Be_sv at 400 eV": 39.9, "He_GW and Be_sv_GW at 900 eV": 28.4}}, {"distance_Å": 0.35, "all_electrons_eV": 97.55, "VASP_eV": {"He and Be at 400 eV": 91.09, "He and Be_sv at 400 eV": 133.8, "He_GW and Be_sv_GW at 900 eV": 123.4}, "error_in_%": {"He and Be at 400 eV": -6.6, "He and Be_sv at 400 eV": 37.2, "He_GW and Be_sv_GW at 900 eV": 26.5}}, {"distance_Å": 0.4, "all_electrons_eV": 73.23, "VASP_eV": {"He and Be at 400 eV": 69.19, "He and Be_sv at 400 eV": 97.9, "He_GW and Be_sv_GW at 900 eV": 90.74}, "error_in_%": {"He and Be at 400 eV": -5.5, "He and Be_sv at 400 eV": 33.7, "He_GW and Be_sv_GW at 900 eV": 23.9}}, {"distance_Å": 0.45, "all_electrons_eV": 55.41, "VASP_eV": {"He and Be at 400 eV": 52.53, "He and Be_sv at 400 eV": 71.76, "He_GW and Be_sv_GW at 900 eV": 66.84}, "error_in_%": {"He and Be at 400 eV": -5.2, "He and Be_sv at 400 eV": 29.5, "He_GW and Be_sv_GW at 900 eV": 20.6}}, {"distance_Å": 0.5, "all_electrons_eV": 42.2, "VASP_eV": {"He and Be at 400 eV": 39.86, "He and Be_sv at 400 eV": 52.57, "He_GW and Be_sv_GW at 900 eV": 49.29}, "error_in_%": {"He and Be at 400 eV": -5.5, "He and Be_sv at 400 eV": 24.6, "He_GW and Be_sv_GW at 900 eV": 16.8}}, {"distance_Å": 0.6, "all_electrons_eV": 24.92, "VASP_eV": {"He and Be at 400 eV": 23.19, "He and Be_sv at 400 eV": 28.29, "He_GW and Be_sv_GW at 900 eV": 27.24}, "error_in_%": {"He and Be at 400 eV": -6.9, "He and Be_sv at 400 eV": 13.5, "He_GW and Be_sv_GW at 900 eV": 9.3}}, {"distance_Å": 0.7, "all_electrons_eV": 15.13, "VASP_eV": {"He and Be at 400 eV": 14.05, "He and Be_sv at 400 eV": 15.75, "He_GW and Be_sv_GW at 900 eV": 15.81}, "error_in_%": {"He and Be at 400 eV": -7.1, "He and Be_sv at 400 eV": 4.1, "He_GW and Be_sv_GW at 900 eV": 4.5}}, {"distance_Å": 0.8, "all_electrons_eV": 9.53, "VASP_eV": {"He and Be at 400 eV": 9.025, "He and Be_sv at 400 eV": 9.501, "He_GW and Be_sv_GW at 900 eV": 9.769}, "error_in_%": {"He and Be at 400 eV": -5.3, "He and Be_sv at 400 eV": -0.3, "He_GW and Be_sv_GW at 900 eV": 2.5}}, {"distance_Å": 0.9, "all_electrons_eV": 6.292, "VASP_eV": {"He and Be at 400 eV": 6.107, "He and Be_sv at 400 eV": 6.269, "He_GW and Be_sv_GW at 900 eV": 6.411}, "error_in_%": {"He and Be at 400 eV": -2.9, "He and Be_sv at 400 eV": -0.4, "He_GW and Be_sv_GW at 900 eV": 1.9}}, {"distance_Å": 1.0, "all_electrons_eV": 4.398, "VASP_eV": {"He and Be at 400 eV": 4.335, "He and Be_sv at 400 eV": 4.433, "He_GW and Be_sv_GW at 900 eV": 4.458}, "error_in_%": {"He and Be at 400 eV": -1.4, "He and Be_sv at 400 eV": 0.8, "He_GW and Be_sv_GW at 900 eV": 1.3}}, {"distance_Å": 1.1, "all_electrons_eV": 3.264, "VASP_eV": {"He and Be at 400 eV": 3.242, "He and Be_sv at 400 eV": 3.285, "He_GW and Be_sv_GW at 900 eV": 3.293}, "error_in_%": {"He and Be at 400 eV": -0.7, "He and Be_sv at 400 eV": 0.7, "He_GW and Be_sv_GW at 900 eV": 0.9}}, {"distance_Å": 1.2, "all_electrons_eV": 2.552, "VASP_eV": {"He and Be at 400 eV": 2.545, "He and Be_sv at 400 eV": 2.55, "He_GW and Be_sv_GW at 900 eV": 2.562}}]}, "run_times": ["a free atom's levels in PySCF, in r²SCAN and then Hartree–Fock, to choose its frozen core, 2 runs (1 atoms): 2 s each on 16 vCPUs (AMD EPYC).", "all-electron runs of a free atom in PySCF: a search of its configurations in r²SCAN, and then LDA, PBE0, ωB97M-V, Hartree–Fock, MP2 and CCSD(T), 2 runs (1 atoms): 6 to 8 s each on 16 vCPUs (AMD EPYC).", "all-electron runs of the pair at each distance in PySCF: a search of its configurations in r²SCAN, and then LDA, PBE0, ωB97M-V, Hartree–Fock, MP2 and CCSD(T) (2 atoms): 91 s on 16 vCPUs (Intel Xeon).", "a search of the pair's configurations, in all-electron Hartree–Fock in PySCF (2 atoms): 13 s on 16 vCPUs (Intel Xeon).", "all-electron r²SCAN single points without spin in PySCF, of the pair and its atoms (2 atoms): 10 s on 16 vCPUs (AMD EPYC)."]}